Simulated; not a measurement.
{"formula": "Ti3AlC", "space_group": "Pm-3m", "property": "surface energy and work function", "of": {"face": "(1 0 0)", "terminations": ["TiAl, with Ti2C at 2.08 Å beneath it as cut", "Ti2C, with TiAl at 2.08 Å beneath it as cut"]}, "method": {"name": "r²SCAN on a slab", "program": "dft", "known_error": "In our r²SCAN tests, work functions were 0.2 eV too low on average and up to 0.7 (37 faces of 16 crystals), and five elements' mean surface energies within 21% of measurement; compounds' are untested."}, "notes": ["The surface stress is rough: in our test on one face of a metal, it went from 0.8 to 1.9 N/m with the mesh and the thickness.", "The cut breaks 23.0 Ti–Al (2.95 Å), 23.0 Ti–Ti (2.95 Å) and 5.8 Ti–C (2.08 Å) bonds per nm², for the two new faces together.", "The slab's two sides differ, so its energy and stress are their means, and any pair of numbers is in the order of the terminations.", "The slab is bare and stoichiometric. A learned potential (PET-OMat) chose its cut and starting positions, from which r²SCAN relaxed it, with its middle held. A reconstruction may have been missed, and no other thickness was tried."], "values": {"mean_surface_energy_J_per_m2": 2.07, "work_function_eV": [3.71, 4.34], "mean_tensile_surface_stress_averaged_over_directions_N_per_m": 2.0, "outer_atoms_move_out_from_slab_middle_A": [{"Ti": -0.05, "Al": -0.15}, {"Ti": -0.15, "C": 0.16}]}, "structure": {"cell": {"a": 4.167}, "sites": [["Ti", "3c", 0, 0.5, 0.5], ["Al", "1a", 0, 0, 0], ["C", "1b", 0.5, 0.5, 0.5]], "relaxed_in": "r²SCAN", "starting_structure": "a calculated one from the Materials Project", "slab": {"atoms": 20, "thickness_A": 16.7, "surface_cell": {"a": 4.17, "b": 4.17, "gamma": 90.0}}}, "ground_state": {"method": "r²SCAN", "program": "dft", "energy_above_hull_meV_per_atom": 0, "magnetic_order": "none"}, "run_times": {"this_property": ["The learned potential PET-OMat, screening and relaxations of candidate slabs, 3 runs (at most 112 atoms): from 33 s (1 face) to 2.0 min (7 faces) on 16 vCPUs (AMD EPYC), summing to 3.3 min.", "r²SCAN relaxation in a fixed cell, 5 runs (cell with vacuum): from 25 s (20 atoms, 81 k-points, 4 steps) to 13 min (60 atoms, 28 k-points, 6 steps) on 16 vCPUs, summing to 20 min.", "r²SCAN single point, 6 runs: from 34 s (20 atoms, 169 k-points, cell with vacuum) to 88 s (60 atoms, 60 k-points, cell with vacuum) on 16 vCPUs, summing to 5.6 min.", "r²SCAN single point, 3 runs (5 atoms): from 20 s (2,704 k-points) to 41 s (2,860 k-points) on 4 vCPUs (Intel Xeon), summing to 89 s.", "Together these used 7.7 vCPU-hours.", "These runs were for 5 cuts of its faces together."]}}